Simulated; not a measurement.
{"formula": "NiCr11S16", "space_group": "P-1", "property": "band gap", "method": {"name": "HSE06, without phonons or spin–orbit coupling", "program": "dft", "known_error": "In our tests on 44 magnetic insulators of 3d metals, HSE06 missed the measured gap, mostly an edge of absorption, by 0.7 eV on average, and was usually too wide."}, "notes": ["Whether the gap is direct is left open, since the calculated cell is nearly 4 copies of a smaller one, whose bands it folds together.", "HSE06 can open a false gap in a magnetic chalcogenide, pnictide or intermetallic compound of V, Cr, Fe, Co or Ni that is really a metal, or make a real gap far too wide: in one of our tests three times the measured one.", "The remaining notes are on the crystal's structure and ground state.", "Without a U, r²SCAN can turn an insulating sulfide or selenide with moments into a metal, as r²SCAN did GaV₄S₈ in our tests, though most such metals had no gap in HSE06 either.", "r²SCAN can give a metal moments that are too large, or that the real one lacks, and can choose the wrong order.", "r²SCAN's large moments on Cr made several metals' volumes over 5% too large in our tests."], "caution": "The crystal's structure or ground state is in some doubt; see the notes after the results.", "values": {"band_gap_eV": 0.29, "gap_type": null, "least_direct_gap_eV": null}, "structure": {"cell": {"a": 6.958, "b": 8.177, "c": 8.278, "alpha": 93.2, "beta": 91.05, "gamma": 90.55}, "sites": [["Ni", "1a", 0, 0, 0], ["Cr", "1h", 0.5, 0.5, 0.5], ["Cr", "2i", 0.0107, 0.7499, 0.7325], ["Cr", "2i", 0.2404, 0.0027, 0.5156], ["Cr", "2i", 0.2463, 0.7524, 0.2488], ["Cr", "2i", 0.2591, 0.4898, 0.9817], ["Cr", "2i", 0.4859, 0.7669, 0.767], ["S", "2i", 0.0095, 0.7028, 0.0283], ["S", "2i", 0.0014, 0.7973, 0.4541], ["S", "2i", 0.2409, 0.9613, 0.796], ["S", "2i", 0.2419, 0.0459, 0.2198], ["S", "2i", 0.2556, 0.5498, 0.7055], ["S", "2i", 0.2591, 0.4492, 0.2783], ["S", "2i", 0.4916, 0.7055, 0.0425], ["S", "2i", 0.4933, 0.8003, 0.4694]], "relaxed_in": "r²SCAN", "starting_structure": "a calculated one from the Materials Project"}, "ground_state": {"method": "r²SCAN", "program": "dft", "energy_above_hull_meV_per_atom": 12, "band_gap_eV": 0.0, "magnetic_order": "ferrimagnetic", "kind_of_order_is_decided_in_this_method": false}, "notes_on_the_results": {"notes": ["The remaining notes are on the crystal's structure and ground state.", "The magnetic order is undecided, since the lowest states are too close to rank with confidence.", "The ground state's Fermi level lies about 0.6 eV above a gap of about 0.3 eV, with 3 electrons between them for every 28 atoms."]}, "run_times": {"this_property": ["HSE06 single point with band energies, 5 runs (28 atoms, 36 k-points, spin-polarised): from 3.0 min to 3.8 min (both of those: bands at 16 k-points) on 32 vCPUs (AMD EPYC), summing to 16 min.", "PBEsol+U single point, 6 runs (28 atoms, 8 k-points, spin-polarised): 18 to 31 s each on 4 vCPUs (AMD EPYC), summing to 2.7 min.", "PBEsol+U search for the lowest filling of the orbitals (28 atoms, 8 k-points, spin-polarised, light settings): 8.4 min on 4 vCPUs (AMD EPYC).", "Together these used 9.3 vCPU-hours."]}}